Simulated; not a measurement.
{"formula": "Cs2RbMgF6", "space_group": "Fm-3m", "property": "Bader charges", "method": {"name": "r²SCAN, with Bader's analysis of the density", "program": "our DFT code", "known_error": "In our tests on over 100 crystals, our DFT code's and VASP's mean charges of an element differed by 0.01 e in the median, and by about 0.3 e at most, in perchlorates, where our DFT code's match a calculation with all the electrons."}, "notes": ["A Bader charge is not an oxidation state: in a salt it's usually smaller, and in an alloy it also counts how the atoms share the space.", "Our own script averages the atoms' charges, and gives any maximum of the density on a bond between two like atoms of a non-metal or metalloid to those atoms.", "The remaining notes are on the crystal's structure and ground state.", "By the formula's charges, its anions' p bands have holes, which r²SCAN tends to spread too far. A real crystal would probably trap those, on single anions or between two, and so have a wider gap.", "r²SCAN can choose the wrong magnetic order, or give one to a crystal that really has none."], "caution": "The crystal's structure or ground state is in some doubt; see the notes after the results.", "values": {"mean_charges_e": {"Cs": 0.93, "Rb": 0.89, "Mg": 1.79, "F": -0.76}, "mean_basin_volumes_Å3": {"Cs": 36.0, "Rb": 23.4, "Mg": 4.3, "F": 16.6}}, "structure": {"cell": {"a": 9.276}, "sites": [["Cs", "8c", 0.25, 0.25, 0.25], ["Rb", "4a", 0, 0, 0], ["Mg", "4b", 0.5, 0.5, 0.5], ["F", "24e", 0.2879, 0, 0]], "relaxed_in": "r²SCAN", "starting_structure": "a calculated one from the Alexandria database"}, "ground_state": {"method": "r²SCAN", "program": "our DFT code", "energy_above_hull_meV_per_atom": 67, "magnetic_order": "antiferromagnetic", "kind_of_order_is_decided_in_this_method": false}, "notes_on_the_results": {"notes": ["The remaining notes are on the crystal's structure and ground state.", "The magnetic order is undecided, since the lowest states are too close to rank with confidence.", "In its magnetic order, a distortion strains the crystal by up to 0.7%, which is averaged out in the structure that is given."]}, "run_times": {"this_property": ["Our DFT code, r²SCAN single point with Bader charges (20 atoms, 256 k-points, spin-polarised): 33 s on 16 vCPUs (Intel Xeon)."]}}